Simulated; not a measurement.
{"formula": "C5H11CoNO7S", "space_group": "P2_1", "property": "band gap and magnetic moments under pressure", "method": {"name": "r²SCAN+rVV10, from cells of slightly less and more volume with the shape and atoms relaxed, at 0 K", "program": "dft", "known_error": "In our tests of r²SCAN on nine mostly stiff crystals without moments, the gap's dE/d ln V was on average 1.0 eV from the measured one and its dE/dP 7 meV per GPa, though a soft crystal's error per GPa can be many times that, and those tests say nothing of a magnet's slopes."}, "notes": ["Its molecules, chains or layers are only weakly bound to one another, so the modulus, and any slope per GPa, is rough.", "The remaining notes are on the crystal's structure and ground state.", "Without a U, the gap in r²SCAN+rVV10 of a compound with moments on an open d shell can be several times too narrow.", "r²SCAN+rVV10 can choose the wrong magnetic order, or give one to a crystal that really has none."], "caution": "Some of these results are doubtful; see the notes after them.", "structure": {"cell": {"a": 5.178, "b": 9.645, "c": 9.56, "beta": 103.63}, "sites": [["N", "2a", 0.1662, -0.0008, 0.229], ["H", "2a", 0.0626, 0.7061, 0.1552], ["H", "2a", 0.0244, 0.9828, 0.0056], ["H", "2a", 0.2186, 0.3472, 0.2452], ["H", "2a", 0.2618, 0.1122, 0.7122], ["H", "2a", 0.3245, 0.9509, 0.2028], ["H", "2a", 0.2688, 0.6459, 0.284], ["H", "2a", 0.3852, 0.2442, 0.1383], ["H", "2a", 0.3854, 0.9349, 0.6026], ["H", "2a", 0.4704, 0.1157, 0.3604], ["H", "2a", 0.4576, 0.34, 0.4874], ["H", "2a", 0.5362, 0.5329, 0.1696], ["Co", "2a", 0.019, 0.8684, 0.3714], ["C", "2a", 0.0419, 0.5232, 0.9019], ["C", "2a", 0.1097, 0.1571, 0.4239], ["C", "2a", 0.2273, 0.2458, 0.1963], ["C", "2a", 0.2601, 0.1284, 0.3065], ["C", "2a", 0.3107, 0.4598, 0.8983], ["O", "2a", 0.0473, 0.5685, 0.5487], ["O", "2a", 0.1652, 0.2718, 0.4897], ["O", "2a", 0.0883, 0.6856, 0.258], ["O", "2a", 0.3246, 0.3864, 0.7903], ["O", "2a", 0.3643, 0.8677, 0.5228], ["O", "2a", 0.4285, 0.0615, 0.7279], ["O", "2a", 0.5036, 0.4865, 1.0003], ["S", "2a", 0.0944, 0.7118, 0.9231]], "relaxed_in": "r²SCAN+rVV10", "starting_structure": "a measured one from the Crystallography Open Database"}, "values": {"gap_slope_with_pressure_meV_per_GPa": -4.9, "gap_slope_with_log_volume_eV": 0.13, "least_direct_gap_slope_with_log_volume_eV": 0.12, "log_moment_slope_with_log_volume": -0.01, "hydrostatic_bulk_modulus_GPa": 26.7}, "ground_state": {"method": "r²SCAN+rVV10", "program": "dft", "energy_above_hull_meV_per_atom": 138, "band_gap_eV": 1.72, "magnetic_order": "ferromagnetic", "kind_of_order_is_decided_in_this_method": false}, "notes_on_the_results": {"notes": ["With 2% less and more volume (steps of 0.02 in ln V), and the shape and atoms relaxed, in the same magnetic order, the pressure changes by +0.56 and −0.50 GPa, which is a bulk modulus of 26.7 GPa. Each 1% of volume changes a by 0.29%, b by 0.44% and c by 0.19%, and the angles too.", "The r²SCAN+rVV10 gap changes by −3 meV when squeezed and by +3 meV when stretched, so dE/d ln V is 0.13 eV and dE/dP is −4.9 meV per GPa.", "The gap stays direct, so the least direct gap has nearly the same slope.", "The integral of the spin density's size, which is 0.12 μB per atom, changes by +0.02% when squeezed and by −0.02% when stretched, so d ln m/d ln V is −0.01. The net moment doesn't change.", "A slope of under 1 eV in the volume is within the method's error, so even its sign is unsure.", "The remaining notes are on the crystal's structure and ground state.", "The crystal's relaxation moved far from the starting structure.", "Its volume ends 6% smaller than in the measured structure from which it began. The calculation leaves out thermal and zero-point expansion.", "The magnetic order is undecided, since the lowest states are too close to rank with confidence."]}, "run_times": {"this_property": ["r²SCAN+rVV10 relaxation in a fixed cell, 9 runs (52 atoms, 84 k-points, spin-polarised): from 70 s (1 step) to 6.2 min (9 steps) on 16 vCPUs (AMD EPYC), summing to 29 min.", "r²SCAN+rVV10 single point with band energies, 3 runs (52 atoms, 84 k-points, spin-polarised): from 92 s (bands at 73 k-points) to 2.1 min (bands at 74 k-points) on 16 vCPUs (AMD EPYC), summing to 5.7 min.", "Together these used 9.4 vCPU-hours."]}}